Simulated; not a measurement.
{"formula": "Mo2Pd9Cu", "space_group": "P4/mmm", "property": "magnetic ground state among collinear orders", "method": {"name": "r²SCAN", "program": "dft", "known_error": "On metals with no moment on V to Ni or in an f shell in our tests, it told rightly whether a magnet has a net moment or is an antiferromagnet in 4 of 7, gave moments to 7 of 18 that have no magnetic order, and made weak magnets' moments several times too large. Its competing phases and elements may have used any of our builds. Put on one zero, their energies agreed within 0.13 meV per atom in nine of ten, but about one magnetic run in fifty ended in another state."}, "notes": ["The moments are spins alone, and a site's is that within a sphere whose radius is about 0.4 of its atom's shortest bond.", "A label such as Pd2 counts that element's sites, in the structure's order.", "r²SCAN can give a metal moments that are too large, or that the real one lacks, and can choose the wrong order."], "caution": "Some of these results are doubtful; see the notes after them.", "values": {"magnetic_order": "antiferromagnetic", "kind_of_order_is_decided_in_this_method": true, "net_moment_μB_per_formula_unit": 0.0, "site_moments_μB": {"Mo": [0.85, -0.85], "Pd2": [0.04, -0.04]}, "list_of_orders": [{"order": "the ground state's order (spins opposed in none of the Mo–Mo pairs at 3.89 Å, none at 4.13 Å and all at 7.56 Å)", "energy_meV_per_magnetic_atom": -4.9}, {"order": "spins opposed in none of the Mo–Mo pairs at 3.89 Å, all at 4.13 Å and all at 7.56 Å", "energy_meV_per_magnetic_atom": -3.3}, {"order": "parallel spins", "energy_meV_per_magnetic_atom": 0}, {"order": "spins opposed in all of the Mo–Mo pairs at 3.89 Å, all at 4.13 Å and all at 7.56 Å", "energy_meV_per_magnetic_atom": 1.8}]}, "structure": {"cell": {"a": 3.886, "c": 11.685}, "sites": [["Mo", "2g", 0, 0, 0.3235], ["Pd", "1c", 0.5, 0.5, 0], ["Pd", "2e", 0, 0.5, 0.5], ["Pd", "2h", 0.5, 0.5, 0.3347], ["Pd", "4i", 0, 0.5, 0.168], ["Cu", "1a", 0, 0, 0]], "relaxed_in": "r²SCAN", "starting_structure": "a calculated one from the Alexandria database"}, "ground_state": {"method": "r²SCAN", "program": "dft", "energy_above_hull_meV_per_atom": 59}, "notes_on_the_results": {"notes": ["By their coarse meshes of k-points, the list's energies can be several meV off.", "Spins are parallel out to 6.87 Å, and opposed in all of the Mo–Mo pairs at 7.56 Å and in none at 7.77 Å. The spins form (001) layers 4.1 to 7.6 Å apart, two up and two down.", "This is the lowest state found from 14 collinear starts. The list's distances and energies, per Mo, are from rougher runs with fewer k-points, on the structure relaxed from parallel spins. With the full k-points, and relaxed only where that promised a gain, this state lies 6.7 meV per Mo below parallel spins. Relaxing this order promised next to no gain, so its structure is the one to which the parallel start relaxed. The list leaves out further states, from +2.5 up."]}}